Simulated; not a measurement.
{"formula": "Sr3Pt3Si", "space_group": "C2/m", "property": "Bader charges", "method": {"name": "r²SCAN, with Bader's analysis of the density", "program": "our DFT code", "known_error": "In our tests on over 100 crystals, our DFT code's and VASP's mean charges of an element differed by 0.01 e in the median, and by about 0.3 e at most, in perchlorates, where our DFT code's match a calculation with all the electrons."}, "notes": ["Sites are numbered by element in the order of the structure's list, and are given only where an element's atoms differ by 0.05 e or more.", "A Bader charge is not an oxidation state: in a salt it's usually smaller, and in an alloy it also counts how the atoms share the space.", "Our own script averages the atoms' charges, and gives any maximum of the density on a bond between two like atoms of a non-metal or metalloid to those atoms.", "Electrons between the atoms, as in an electride, count as an atom's unless the density has a maximum there.", "The values leave out spin–orbit coupling."], "structure": {"cell": {"a": 11.326, "b": 4.342, "c": 15.155, "beta": 109.59}, "sites": [["Sr", "4i", 0.0101, 0, 0.3836], ["Sr", "4i", 0.1033, 0, 0.9243], ["Sr", "4i", 0.242, 0, 0.2235], ["Pt", "4i", 0.2971, 0, 0.4553], ["Pt", "4i", 0.3933, 0, 0.9216], ["Pt", "4i", 0.4405, 0, 0.7535], ["Si", "4i", 0.2718, 0, 0.6083]], "relaxed_in": "r²SCAN", "starting_structure": "a calculated one from the Alexandria database"}, "values": {"mean_charges_e": {"Sr": 1.36, "Pt": -1.63, "Si": 0.83}, "charges_of_unlike_sites_e": {"Sr1": 1.39, "Sr2": 1.34, "Sr3": 1.34, "Pt1": -1.68, "Pt2": -1.5, "Pt3": -1.72}, "mean_basin_volumes_Å3": {"Sr": 20.0, "Pt": 33.6, "Si": 14.8}}, "ground_state": {"method": "r²SCAN", "program": "our DFT code", "energy_above_hull_meV_per_atom": 53, "magnetic_order": "none"}, "run_times": {"this_property": ["Our DFT code, r²SCAN single point with Bader charges (14 atoms, 288 k-points): 21 s on 16 vCPUs (AMD EPYC)."]}}